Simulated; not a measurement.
{"formula": "Ba5Ga5Si", "space_group": "P-6m2", "property": "relaxed structure and formation energy", "method": {"name": "r²SCAN", "program": "dft", "known_error": "On alloys and other crystals with few anions or none in our tests, it missed measured formation enthalpies by 0.05 eV per atom and volumes by 1.5% on average. Its competing phases and elements may have used any of our builds. Put on one zero, their energies agreed within 0.13 meV per atom in nine of ten, but about one magnetic run in fifty ended in another state."}, "notes": ["A learned potential took the relaxation's first steps, and DFT finished it. No distortion of lower symmetry was looked for, except any that an order of spins or orbitals brings, so the crystal may be unstable against one.", "The hull is built from a list of measured and predicted phases of these elements, in the same method. Most of those were relaxed by a learned potential and then loosely by DFT, which in a few left the potential's cell as it was.", "The states at the Fermi level are averaged over about 0.1 eV.", "A label such as Ba1 counts that element's sites, in the structure's order.", "The formation energy is relative to bcc Ba, α-Ga and diamond Si.", "Our list of phases has no other structure of this formula, so none was compared."], "values": {"formation_energy_eV_per_atom": -0.5, "energy_above_hull_meV_per_atom": 26, "cohesive_energy_eV_per_atom": 3.14, "band_gap_eV": 0.0, "states_at_fermi_level_per_eV_per_atom": 0.44, "unenhanced_sommerfeld_coefficient_mJ_per_K2_per_mol_of_atoms": 1.04, "density_g_per_cm3": 5.32, "volume_Å3_per_atom": 30.15, "magnetic_order": "none", "dimensions_of_bonding": 3, "is_polar": false, "nearest_neighbours_Å": {"Ga–Ga": 2.63, "Ba–Ga": 3.46, "Ba–Si": 3.46}, "neighbours": {"Ba1": "3 Si at 3.46 Å, 2 Ga at 3.55 Å and 6 Ba at 4.08 Å", "Ba2": "9 Ga (3 at 3.46 and 6 at 3.54 Å), 1 Si at 3.47 Å and 4 Ba (3 at 3.70 and 1 at 3.74 Å)", "Ba3": "6 Ga (3 at 3.53 and 3 at 3.73 Å), 7 Ba (3 at 3.70, 3 at 4.08 and 1 at 4.31 Å) and 3 Si at 4.08 Å", "Ga1": "3 Ga at 2.63 Å and 7 Ba (3 at 3.46, 1 at 3.55 and 3 at 3.73 Å) [1 more Ga at 3.58 Å]", "Ga2": "4 Ga (2 at 2.63 and 2 at 2.65 Å) and 6 Ba (2 at 3.53 and 4 at 3.54 Å) [2 more Ga at 3.35 Å]", "Si": "11 Ba (3 at 3.46, 2 at 3.47 and 6 at 4.08 Å)"}, "lowest_mixture_of_other_formulas": [{"formula": "BaGa2", "space_group": "P6/mmm", "share_of_atoms": 0.477, "formation_energy_eV_per_atom": -0.577, "structure_is_from": "the Materials Project"}, {"formula": "Ba2Si", "space_group": "Pnma", "share_of_atoms": 0.273, "formation_energy_eV_per_atom": -0.448, "structure_is_from": "the Materials Project"}, {"formula": "Ba5Ga6", "space_group": "P6_3/mcm", "share_of_atoms": 0.25, "formation_energy_eV_per_atom": -0.515, "structure_is_from": "the Materials Project"}], "energy_above_that_mixture_meV_per_atom": 26}, "structure": {"cell": {"a": 5.991, "c": 10.666}, "sites": [["Ba", "1a", 0, 0, 0], ["Ba", "2h", "1/3", "2/3", 0.3249], ["Ba", "2i", "2/3", "1/3", 0.2021], ["Ga", "2g", 0, 0, 0.3324], ["Ga", "3k", 0.8138, 0.1862, 0.5], ["Si", "1c", "1/3", "2/3", 0]], "relaxed_in": "r²SCAN", "before_relaxation": {"source": "a calculated one from the Alexandria database", "space_group": "P-6m2", "cell": {"a": 5.995, "c": 10.841}, "sites": [["Ba", "1a", 0, 0, 0], ["Ba", "2h", "1/3", "2/3", 0.3243], ["Ba", "2i", "2/3", "1/3", 0.1988], ["Ga", "2g", 0, 0, 0.3228], ["Ga", "3k", 0.8194, 0.1806, 0.5], ["Si", "1c", "1/3", "2/3", 0]]}}, "notes_on_the_results": {"notes": ["The relaxed crystal is itself among the listed phases, one built by analogy with a form of Ba₅Ga₅Sn.", "No lower state came from starting with parallel or opposed spins."]}, "run_times": {"relaxation_and_ground_state": ["The learned potential PET-MAD, first guess at the structure, which DFT may not use (11 atoms): 15 s on 4 vCPUs (AMD EPYC).", "r²SCAN single point, 6 runs (11 atoms): from 16 s (144 k-points, light settings) to 31 s (144 k-points, spin-polarised, light settings) on 4 vCPUs (AMD EPYC), summing to 2.5 min.", "r²SCAN single point, 4 runs (spin-polarised, light settings): from 13 s to 25 s (both of those: 22 atoms, 72 k-points) on 16 vCPUs (AMD EPYC), summing to 72 s.", "r²SCAN relaxation (11 atoms, 196 k-points, 7 steps): 17 s on 16 vCPUs (AMD EPYC).", "r²SCAN single point with band energies (11 atoms, 196 k-points, bands at 88 k-points): 15 s on 16 vCPUs (AMD EPYC).", "Together these used 39 vCPU-minutes."]}}